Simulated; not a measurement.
{"formula": "BaZnSn", "space_group": "P6_3/mmc", "property": "phonon spectrum", "method": {"name": "harmonic phonons by finite displacements in r²SCAN", "program": "The DFT code for the forces and phonopy 4.13 for the interpolation, with our own scripts for the force constants and sums", "known_error": "In our tests on crystals that r²SCAN makes metals without moments, the entropy at 298 K was typically 2% from the measured one and at worst 13% too low (13 crystals), the highest optical frequency at Γ, without any longitudinal shift, typically 4% and at worst 14% (14), and the zone's boundary wasn't tested."}, "notes": ["The force constants are from frozen waves at 8 distinct wavevectors, on a superlattice that is at least 16 Å across.", "The electrons are smeared by 0.15 eV, which weakens any anomaly that comes from the Fermi surface.", "The sums over the modes are given whether or not the crystal survives to each temperature, and leave out anharmonicity, thermal expansion and the electrons' part.", "The k-points can move a metal's low modes far: in our tests a denser mesh raised one by half in one metal, and made a large imaginary one real in another.", "An instability that the Fermi surface causes between the calculated wavevectors could be missed, as could a weak one to a uniform strain.", "The Debye temperature is that of a Debye spectrum with the same mean frequency, and can lie far from the usual one, which rests on the sound waves.", "The dispersion's lines are in the reciprocal axes of the conventional cell, and run from Γ up to the wave that doubles the primitive cell. A point with * is interpolated, which is least sure for the lowest branches, and can make a real mode imaginary.", "The values leave out spin–orbit coupling."], "values": {"has_imaginary_modes": false, "highest_frequency_cm-1": 175, "optical_frequencies_at_gamma_cm-1": [57, 57, 65, 65, 75, 76, 82, 82, 87, 92, 96, 169, 169, 171, 171], "frequencies_at_zone_boundary_cm-1": {"A": [34, 34, 34, 34, 49, 49, 77, 77, 77, 77, 81, 81, 102, 102, 171, 171, 171, 171], "M": [51, 61, 67, 68, 69, 69, 71, 74, 87, 87, 94, 104, 129, 132, 154, 162, 169, 171], "L": [58, 58, 63, 63, 70, 70, 73, 73, 86, 86, 101, 101, 130, 130, 158, 158, 170, 170]}, "dispersion_cm-1": {"(ζ, 0, 0)": {"ζ = 0": [0, 0, 0, 57, 57, 65, 65, 75, 76, 82, 82, 87, 92, 96, 169, 169, 171, 171], "ζ = 1/8*": [23, 25, 39, 60, 63, 64, 66, 78, 82, 83, 85, 89, 91, 96, 170, 170, 171, 171], "ζ = 1/4*": [42, 43, 56, 67, 69, 71, 72, 83, 83, 87, 88, 95, 95, 104, 169, 170, 172, 172], "ζ = 3/8*": [52, 55, 59, 67, 68, 72, 77, 79, 85, 87, 92, 102, 115, 121, 162, 167, 169, 172], "ζ = 1/2": [51, 61, 67, 68, 69, 69, 71, 74, 87, 87, 94, 104, 129, 132, 154, 162, 169, 171]}, "(ζ, ζ, 0)": {"ζ = 0": [0, 0, 0, 57, 57, 65, 65, 75, 76, 82, 82, 87, 92, 96, 169, 169, 171, 171], "ζ = 1/6": [47, 51, 55, 68, 68, 74, 79, 83, 86, 87, 89, 96, 97, 106, 166, 167, 171, 175], "ζ = 1/4*": [56, 59, 64, 68, 69, 79, 81, 85, 86, 86, 95, 101, 116, 118, 156, 158, 172, 172], "ζ = 1/3": [59, 59, 65, 69, 77, 77, 83, 83, 87, 88, 100, 100, 125, 125, 148, 148, 170, 173], "ζ = 1/2": [51, 61, 67, 68, 69, 69, 71, 74, 87, 87, 94, 104, 129, 132, 154, 162, 169, 171]}, "(0, 0, ζ)": {"ζ = 0": [0, 0, 0, 57, 57, 65, 65, 75, 76, 82, 82, 87, 92, 96, 169, 169, 171, 171], "ζ = 1/8*": [9, 9, 14, 54, 54, 67, 67, 73, 76, 81, 81, 86, 93, 98, 170, 170, 171, 171], "ζ = 1/4*": [18, 18, 27, 48, 48, 67, 71, 71, 78, 80, 80, 84, 96, 101, 170, 170, 171, 171], "ζ = 3/8*": [26, 26, 39, 42, 42, 59, 74, 74, 79, 79, 79, 83, 99, 102, 170, 170, 171, 171], "ζ = 1/2": [34, 34, 34, 34, 49, 49, 77, 77, 77, 77, 81, 81, 102, 102, 171, 171, 171, 171]}}, "density_of_states": {"bin_width_cm-1": 10, "percent_of_modes": [0, 0, 1, 1, 3, 9, 12, 14, 18, 9, 5, 2, 4, 0, 0, 4, 7, 11]}, "mean_frequency_cm-1": 99, "mean_frequency_by_element_cm-1": {"Ba": 74, "Zn": 121, "Sn": 101}, "debye_temperature_of_the_mean_frequency_K": 189, "widest_gap_cm-1": 16, "branch_groups": [{"branches": 14, "range_cm-1": [0, 132], "kinetic_energy_percent": {"Ba": 42, "Sn": 33, "Zn": 24}}, {"branches": 4, "range_cm-1": [148, 175], "kinetic_energy_percent": {"Zn": 65, "Sn": 33}}], "zero_point_energy_meV_per_atom": 18.3, "vibrational_free_energy_meV_per_atom": {"50 K": 17, "100 K": 9, "200 K": -21, "298 K": -63, "600 K": -236, "1000 K": -527}, "vibrational_entropy_J_per_K_mol_atoms": {"50 K": 8.3, "100 K": 20.6, "200 K": 36.2, "298 K": 45.9, "600 K": 63.1, "1000 K": 75.8}, "isochoric_heat_capacity_J_per_K_mol_atoms": {"50 K": 13.9, "100 K": 20.8, "200 K": 23.8, "298 K": 24.4, "600 K": 24.8, "1000 K": 24.9}, "isochoric_specific_heat_at_298_K_J_per_g_K": 0.228, "mean_on_site_force_constant_N_per_m": {"Ba": 48, "Zn": 63, "Sn": 84}, "rms_displacement_along_one_axis_at_298_K_Å": {"Ba": 0.111, "Zn": 0.113, "Sn": 0.104}, "rms_displacement_along_one_axis_at_0_K_Å": {"Ba": 0.042, "Zn": 0.05, "Sn": 0.041}, "rms_displacement_by_axis_at_298_K_Å": {"Ba": {"c": 0.113, "perpendicular to c": 0.11}, "Zn": {"c": 0.132, "perpendicular to c": 0.102}, "Sn": {"c": 0.127, "perpendicular to c": 0.09}}}, "structure": {"cell": {"a": 4.692, "c": 9.977}, "sites": [["Ba", "2a", 0, 0, 0], ["Zn", "2c", "1/3", "2/3", 0.25], ["Sn", "2d", "1/3", "2/3", 0.75]], "relaxed_in": "r²SCAN", "starting_structure": "a measured one from the Crystallography Open Database"}, "ground_state": {"method": "r²SCAN", "program": "dft", "energy_above_hull_meV_per_atom": 0, "magnetic_order": "none"}, "notes_on_the_results": {"notes": ["The zone's boundary is listed only where a wave doubles the cell. The softest mode there has 40% of its kinetic energy on Ba, 38% on Sn and 22% on Zn, and moves the atoms mostly perpendicular to c."]}, "run_times": {"this_property": ["r²SCAN single point (6 atoms, 648 k-points): 22 s on 4 vCPUs (AMD EPYC).", "r²SCAN single point, 26 runs: from 21 s (6 atoms, 648 k-points) to 4.0 min (36 atoms, 108 k-points) on 16 vCPUs (AMD EPYC), summing to 38 min.", "phonopy, phonon spectrum and thermal properties from given force constants (6 atoms): 1 s on 4 vCPUs (AMD EPYC).", "phonopy, phonon density of states from given force constants (6 atoms): 1 s on 4 vCPUs (AMD EPYC).", "phonopy, phonon dispersion from given force constants (6 atoms): 2 s on 4 vCPUs (AMD EPYC).", "Together these used 10 vCPU-hours."]}}